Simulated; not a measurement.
{"formula": "LaCoIn", "space_group": "C2/m", "property": "electric field gradients and quadrupole couplings", "method": {"name": "r²SCAN", "program": "dft", "known_error": "In our tests on 74 crystals, none a known magnet or with a U, 83 quadrupole couplings lay typically 10% from the measured ones, but small ones can be far off, and in four salts with nearly degenerate d orbitals Fe's Mössbauer splittings were mostly 1.6 to 3 times too large."}, "notes": ["The gradients are for atoms at rest. Vzz is the tensor's principal value of largest size. A coupling is the size of eQVzz/h, for the isotope's tabulated quadrupole moment Q (Stone, IAEA, INDC(NDS)-0833, 2021).", "Spin–orbit coupling is left out, which can move the gradients at and beside In. In our tests it moved some heavy elements' by next to nothing, and Bi's in Bi₂Se₃ by over half.", "The gradients are those of the magnetic state, whose order, uneven filling of the orbitals or slight distortion can give a site a gradient or an asymmetry that the structure's symmetry forbids. Where it makes a site's atoms differ, the largest is given. An NQR line leaves out the hyperfine field of that order, which would split it.", "The remaining notes are on the crystal's structure and ground state.", "r²SCAN puts the magnetic metals Cr, Fe and Co too low in energy beside many of their compounds, so one that has been made can seem unstable, most of all where that element is among its competing phases.", "r²SCAN can give a metal moments that are too large, or that the real one lacks, and can choose the wrong order."], "caution": "Some of these results are doubtful; see the notes after them.", "structure": {"cell": {"a": 11.979, "b": 4.566, "c": 5.059, "beta": 101.81}, "sites": [["La", "4i", 0.1324, 0, 0.3103], ["Co", "4i", 0.2037, 0, 0.9071], ["In", "4i", 0.4159, 0, 0.2056]], "relaxed_in": "r²SCAN", "starting_structure": "a calculated one from the Alexandria database"}, "values": {"sites": {"La": {"Vzz_1e21_V_per_m2": -7.26, "asymmetry": 0.76, "isotope": "139La", "quadrupole_coupling_size_MHz": 36.1, "highest_NQR_line_MHz": 7.27}, "Co": {"Vzz_1e21_V_per_m2": 5.73, "asymmetry": 0.78, "isotope": "59Co", "quadrupole_coupling_size_MHz": 58.2, "highest_NQR_line_MHz": 11.7}, "In": {"Vzz_1e21_V_per_m2": 9.8, "asymmetry": 0.65, "Vzz_axis": "at 73° to its shortest bond (to Co)", "isotope": "115In", "quadrupole_coupling_size_MHz": 183, "highest_NQR_line_MHz": 29.4}}}, "ground_state": {"method": "r²SCAN", "program": "dft", "energy_above_hull_meV_per_atom": 111, "magnetic_order": "antiferromagnetic"}, "notes_on_the_results": {"notes": ["By Löwdin's projections, In's p orbital along the axis of Vzz holds 0.72 electrons, and the two across it 0.83 each on average. These counts move charge from anions to cations, so they compare only between sites with like neighbours, and to about 0.03 electron. In our tests an imbalance of under 0.2 electron followed the gradient poorly.", "At La and Co, a coarser mesh of k-points may change the gradient by up to a quarter, or by 0.04 × 10²¹ V/m² where it is small."]}, "run_times": {"this_property": ["r²SCAN single point with electric field gradients, 2 runs (12 atoms, spin-polarised): 38 s (375 k-points) and 72 s (756 k-points) on 16 vCPUs (AMD EPYC).", "r²SCAN single point (12 atoms, 384 k-points, spin-polarised): 75 s on 16 vCPUs (AMD EPYC).", "Together these used 49 vCPU-minutes."]}}